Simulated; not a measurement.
{"formula": "C5H8N2O2", "space_group": "Pnma", "property": "electric field gradients and quadrupole couplings", "method": {"name": "r²SCAN+rVV10", "program": "dft", "known_error": "In our tests on 74 crystals, 83 quadrupole couplings of various elements lay typically 10% from the measured ones, and within 25% four times in five, though small ones can be far off."}, "notes": ["The gradients are for atoms at rest. Vzz is the tensor's principal value of largest size. A coupling is the size of eQVzz/h, for the isotope's tabulated quadrupole moment Q (Stone, IAEA, INDC(NDS)-0833, 2021). A site's number counts its element's sites in the structure's order.", "Our tests had no ²H, and no ¹⁴N in a molecule. Where water or a CH₃, NH₃ or NH₄ group turns, a measured coupling is an average, and can be far smaller.", "The remaining notes are on the crystal's structure and ground state.", "In a crystal of molecules, the gap in r²SCAN+rVV10 was typically 35 to 45% narrower than by G₀W₀ in our tests."], "caution": "Some of these results are doubtful; see the notes after them.", "values": {"sites": {"C1": {"Vzz_1e21_V_per_m2": 0.94, "asymmetry": 0.21}, "C2": {"Vzz_1e21_V_per_m2": 3.11, "asymmetry": 0.38}, "C3": {"Vzz_1e21_V_per_m2": 3.68, "asymmetry": 0.21}, "C4": {"Vzz_1e21_V_per_m2": 2.74, "asymmetry": 0.91}, "C5": {"Vzz_1e21_V_per_m2": 2.42, "asymmetry": 0.57}, "H1": {"Vzz_1e21_V_per_m2": 2.32, "asymmetry": 0.23, "isotope": "2H", "quadrupole_coupling_size_MHz": 0.16, "highest_NQR_line_MHz": 0.129}, "H2": {"Vzz_1e21_V_per_m2": 2.87, "asymmetry": 0.06, "isotope": "2H", "quadrupole_coupling_size_MHz": 0.198, "highest_NQR_line_MHz": 0.152}, "H3": {"Vzz_1e21_V_per_m2": 3.51, "asymmetry": 0.14, "isotope": "2H", "quadrupole_coupling_size_MHz": 0.243, "highest_NQR_line_MHz": 0.19}, "H4": {"Vzz_1e21_V_per_m2": 2.85, "asymmetry": 0.04, "isotope": "2H", "quadrupole_coupling_size_MHz": 0.197, "highest_NQR_line_MHz": 0.15}, "H5": {"Vzz_1e21_V_per_m2": 3.3, "asymmetry": 0.15, "isotope": "2H", "quadrupole_coupling_size_MHz": 0.228, "highest_NQR_line_MHz": 0.18}, "H6": {"Vzz_1e21_V_per_m2": 2.67, "asymmetry": 0.06, "isotope": "2H", "quadrupole_coupling_size_MHz": 0.184, "highest_NQR_line_MHz": 0.141}, "H7": {"Vzz_1e21_V_per_m2": 2.73, "asymmetry": 0.03, "isotope": "2H", "quadrupole_coupling_size_MHz": 0.189, "highest_NQR_line_MHz": 0.143}, "O1": {"Vzz_1e21_V_per_m2": -11.9, "asymmetry": 1.0, "isotope": "17O", "quadrupole_coupling_size_MHz": 7.34, "highest_NQR_line_MHz": 1.94}, "O2": {"Vzz_1e21_V_per_m2": -13.5, "asymmetry": 0.77, "isotope": "17O", "quadrupole_coupling_size_MHz": 8.33, "highest_NQR_line_MHz": 2.29}, "N1": {"Vzz_1e21_V_per_m2": -10.5, "asymmetry": 0.31, "Vzz_axis": "at 43° to its shortest bond (to C)", "isotope": "14N", "quadrupole_coupling_size_MHz": 5.18, "highest_NQR_line_MHz": 4.28}, "N2": {"Vzz_1e21_V_per_m2": 5.84, "asymmetry": 0.69, "Vzz_axis": "towards a neighbouring N", "isotope": "14N", "quadrupole_coupling_size_MHz": 2.89, "highest_NQR_line_MHz": 2.66}}}, "structure": {"cell": {"a": 6.287, "b": 6.033, "c": 15.403}, "sites": [["C", "4c", 0.0526, 0.25, 0.173], ["C", "4c", 0.0975, 0.25, 0.4873], ["C", "4c", 0.2051, 0.25, 0.4107], ["C", "4c", 0.2158, 0.25, 0.5666], ["C", "4c", 0.4311, 0.25, 0.4101], ["H", "4c", 0.0278, 0.25, 0.8882], ["H", "4c", 0.1212, 0.25, 0.3493], ["H", "4c", 0.2196, 0.25, 0.7502], ["H", "4c", 0.2231, 0.25, 0.1606], ["H", "4c", 0.3729, 0.25, 0.832], ["H", "4c", 0.4251, 0.25, 0.0092], ["H", "8d", 0.0115, 0.1032, 0.2112], ["O", "4c", 0.1366, 0.25, 0.6415], ["O", "4c", 0.2234, 0.25, 0.8136], ["N", "4c", 0.04, 0.25, 0.0173], ["N", "4c", 0.4311, 0.25, 0.557]], "relaxed_in": "r²SCAN+rVV10", "starting_structure": "a measured one from the Crystallography Open Database"}, "ground_state": {"method": "r²SCAN+rVV10", "program": "dft", "energy_above_hull_meV_per_atom": 191, "magnetic_order": "none"}, "notes_on_the_results": {"notes": ["By Löwdin's projections, N1's p orbital along the axis of Vzz holds 1.58 electrons, and the two across it 1.09 each on average; N2's p orbital along the axis of Vzz holds 1.08 electrons, and the two across it 1.40 each on average. These counts move charge from anions to cations, so they compare only between sites with like neighbours, and to about 0.03 electron. In our tests such counts followed large changes of a gradient, but not always those of about 10%.", "Where the asymmetry is near 1, Vzz's sign and axis say little.", "The remaining notes are on the crystal's structure and ground state.", "Its volume ends 6% smaller than in the measured structure from which it began. The calculation leaves out thermal and zero-point expansion."]}, "run_times": {"this_property": ["r²SCAN+rVV10 single point with electric field gradients (68 atoms, 72 k-points): 17 s on 16 vCPUs (Intel Xeon).", "r²SCAN+rVV10 single point (68 atoms, 72 k-points): 20 s on 16 vCPUs (AMD EPYC).", "Together these used 9.9 vCPU-minutes."]}}